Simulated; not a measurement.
{"formula": "Zn2HfF8", "space_group": "C2/m", "property": "refractive index and optical absorption", "method": {"name": "r²SCAN by independent particles, moved to HSE06's gap, without excitons, local fields, phonons or spin–orbit coupling", "program": "dft", "known_error": "In our tests on 54 crystals with direct gaps over 1.2 eV, it missed the refractive index measured below the gap by 3% on average, while Abbe numbers were about a quarter too high, and absorption near the edge was often only half the measured."}, "notes": ["The onsets rest on HSE06's gap, which is too narrow in such halides, and leave out excitons, which lower a real edge and so take back part of that error. In our tests on five, that gap lay from 1.5 eV under the measured edge of absorption to 0.3 above it.", "The remaining notes are on the crystal's structure and ground state.", "The gap of a halide in r²SCAN is typically 25 to 35% too narrow, by our tests."], "structure": {"cell": {"a": 9.334, "b": 6.955, "c": 4.278, "beta": 93.53}, "sites": [["Zn", "4i", 0.3811, 0, 0.7242], ["Hf", "2a", 0, 0, 0], ["F", "4i", 0.1724, 0, 0.7438], ["F", "4i", 0.4036, 0, 0.2423], ["F", "8j", 0.1007, 0.2097, 0.248]], "relaxed_in": "r²SCAN", "starting_structure": "a calculated one from the Alexandria database"}, "values": {"refractive_index_at_long_wavelengths": 1.51, "electronic_permittivity": 2.29, "refractive_index_at_589_nm": 1.52, "refractive_index_at_589_nm_by_polarisation": {"nearly perpendicular to the ab plane": 1.51, "along b": 1.53, "at 4° from a": 1.53}, "birefringence_at_long_wavelengths": 0.02, "birefringence_at_589_nm": 0.021, "abbe_number": 87, "onset_of_direct_absorption_at_1_per_μm_eV": 8.01, "onset_above_band_gap_eV": 0.81, "onset_of_direct_absorption_at_10_per_μm_eV": 8.82, "direct_absorption_at_589_nm_per_μm": 0, "efficiency_of_an_ideal_solar_cell_0.5_μm_thick_by_direct_absorption_percent": 0.0}, "ground_state": {"method": "r²SCAN", "program": "dft", "energy_above_hull_meV_per_atom": 68, "magnetic_order": "none"}, "notes_on_the_results": {"notes": ["Every transition is moved up by 1.77 eV, which makes the least direct gap 7.55 eV, as in HSE06. The band gap in HSE06 is 7.20 eV, and without phonons nothing is absorbed between the two.", "The transition across r²SCAN's least direct gap, at Γ, is weak: its Kane energy 2|p|²/m is 0.02 eV, as a mean over polarisations. The first transition at that point whose mean Kane energy is 1 eV or more lies 0.66 eV higher.", "Direct absorption that is under 1 per μm, but can still matter in a thick piece, begins at the least direct gap of 7.55 eV.", "Some polarisation reaches 1 per μm at 7.95 eV, and at 8.14 eV all of them do, a spread of 0.20 eV. The first polarisation lies along b and the last at 15° from c, 90° apart.", "Up to 15 eV, the mean ε₂, smoothed by 0.1 eV, has peaks of 2.7 at 10.9 eV and 1.9 at 13.0 eV."]}, "run_times": {"this_property": ["HSE06 single point with band energies (11 atoms, 45 k-points, bands at 9 k-points): 17 s on 16 vCPUs (AMD EPYC).", "r²SCAN single point with independent-particle optics, 2 runs (11 atoms, 120 k-points): 14 s (1 k-point for the optics, 28 empty bands) and 2.7 min (39 empty bands, k·p interpolation between the k-points) on 4 vCPUs (AMD EPYC).", "Together these used 16 vCPU-minutes."]}}